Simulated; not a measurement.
{"formula": "NaLi2AlH6", "space_group": "R3", "property": "band gap", "method": {"name": "HSE06, without phonons or spin–orbit coupling, but for the values that name the coupling", "program": "dft", "known_error": "In our tests on crystals other than halides to which it gave 4 to 6 eV, HSE06 missed 14 measured band gaps by 0.4 eV on average, nearly always too narrow, and 28 edges of absorption by as much, either way."}, "notes": ["HSE06's band edges were sought on its k-mesh, at points where the ground state's bands lie at or near their edges, and where its own levels pointed to a narrower gap. So a place that symmetry doesn't fix is usually taken from those bands, and is only rough.", "Coordinates of k are in the reciprocal axes of the conventional cell."], "values": {"band_gap_eV": 4.74, "gap_type": "indirect", "valence_top_at": "near k = (0.27, −0.11, 1.11)", "conduction_bottom_at": "Γ", "least_direct_gap_eV": 5.17, "least_direct_gap_at": "near k = (0, 0.02, 0.11)", "band_gap_with_spin_orbit_eV": 4.73}, "structure": {"cell": {"a": 4.934, "c": 13.477}, "sites": [["Na", "3a", 0, 0, 0], ["Li", "3a", 0, 0, 0.2156], ["Li", "3a", 0, 0, 0.7271], ["Al", "3a", 0, 0, 0.5275], ["H", "9b", 0.0324, 0.3612, 0.1266], ["H", "9b", 0.0842, 0.71, 0.2768]], "relaxed_in": "r²SCAN", "starting_structure": "a calculated one from the Alexandria database"}, "ground_state": {"method": "r²SCAN", "program": "dft", "energy_above_hull_meV_per_atom": 21, "band_gap_eV": 4.24, "magnetic_order": "none"}, "notes_on_the_results": {"notes": ["The gap with spin–orbit coupling is HSE06's, less the 0.01 eV that the coupling takes from the gap in r²SCAN on this structure."]}, "run_times": {"this_property": ["HSE06 single point with band energies (10 atoms, 4×4×4 k-mesh, bands at 4 k-points): 7 s on 16 vCPUs (AMD EPYC).", "r²SCAN+SOC single point with band energies (10 atoms, 100 k-points, with a search for the band edges over many further k-points): 4 s on 16 vCPUs (AMD EPYC).", "Together these used 2.9 vCPU-minutes.", "Of these, the runs added for a study of the band edges with spin–orbit coupling (methods run: r²SCAN+SOC) used 64 vCPU-seconds.", "A calculation may also rest on runs that weren't added for it."]}}